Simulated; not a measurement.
{"material": "amorphous Al₄₁B₃₇Mg₂₂ oxide", "family": "silicate glasses and oxynitrides", "design": {"base": "Al", "second": "Mg", "second_percent": 22, "third": "B", "third_percent": 37, "fourth": null, "fourth_percent": 0, "nitrogen": 0}, "nominal_atomic_percent": {"Al": 17.15, "B": 15.48, "Mg": 9.21, "O": 58.16}, "method": "One cell of this glass, which learned potentials quenched from the melt and DFT then relaxed. One cell's values scatter about the glass's. Springs kept the hot anions from pairing. So fast a quench leaves more disorder than a real glass has, and the composition may really crystallise or unmix. VASP then calculated the cells in r²SCAN+rVV10 at one k-point, without spin. A learned potential proposes how the ions follow a strain or a field, and directions in which it slides are pinned. That can leave one cell's modulus a fifth too high. The moduli are Voigt's averages, an upper bound. Neighbours are counted within 1.32 times the cation's usual distance to its three nearest anions, and their means are over the cations. The mean bond length averages each kind of bond's median. The formation energy is from the elements' crystals and molecules, with no correction. The electrons' responses are plain r²SCAN's. The spectrum is of independent electrons on a finer mesh, with the empty bands raised by HSE06's shift. Tauc's line is fitted where α is 30,000 to 200,000 per cm, and no gap is given where it ends well below the cells' lowest transitions. The index is at 633 nm, from ε∞ in a finite field, with that spectrum's dispersion.", "check_against_measurements": {"summary": "Against measurements on dense films and bulk glasses of oxides and oxynitrides, this method's mean error, and its root-mean-square error in a change, were: density 1% low and 5% (45 cases); Young's modulus 18% low and 21% (29 cases); index 1% high and 3% (34 cases); dielectric constant κ 3% low and 37% (76 cases); Tauc gap 13% low and 23% (31 cases, and 1 with no value). Over amorphous materials of all sorts, they were 1% high and 2% for 50 bond lengths, and 1% high and 13% for 53 coordination numbers. No formation energy or thermal conductivity was compared.", "properties": {"density": {"bar": "met", "least_change_taken_as_resolved": "12%"}, "Young's modulus": {"bar": "missed, with an error in a change of 21% (23% among films), against a bar of 11% and 64% for predicting no change", "least_change_taken_as_resolved": "26%"}, "refractive index": {"bar": "missed, with an error in a change of 4.1% among films, against a bar of 3.5% and 19% for predicting no change", "least_change_taken_as_resolved": "7%"}, "dielectric constant κ": {"bar": "missed, with an error in a change of 37% (45% among films), against a bar of 15% and 90% for predicting no change", "least_change_taken_as_resolved": "57%"}, "Tauc gap": {"bar": "missed, with an error in a change of 23%, against a bar of 9% and 39% for predicting no change", "least_change_taken_as_resolved": "26%"}, "mean bond length": {"bar": "missed, with an error in a change of 2.7% among films, against a bar of 2% and 22% for predicting no change", "least_change_taken_as_resolved": "4%"}, "mean coordination number": {"bar": "missed, with an error in a change of 13% (15% among films), against a bar of 10% and 69% for predicting no change", "least_change_taken_as_resolved": "17%"}}}, "atoms_in_the_cell": {"Al": 17, "B": 15, "Mg": 9, "O": 57}, "density_g_per_cm3": 2.667, "youngs_modulus_gpa": 103.338, "mean_coordination": 4.073, "mean_bond_length_angstrom": 1.74, "formation_energy_ev_per_atom": -2.916, "static_dielectric_constant": 7.016, "refractive_index": 1.595, "tauc_gap_ev": 6.189, "bulk_modulus_gpa": 90.8, "shear_modulus_gpa": 39.432, "electronic_dielectric_constant": 2.509, "hse06_gap_between_levels_at_gamma_ev": 5.69, "failures": [], "structure_from_the_learned_potential": {"cubic_cell_side_angstrom": 10.306, "positions_angstrom": {"Al": [[5.309, 1.763, 7.755], [9.875, 9.989, 0.307], [1.038, 5.453, 2.241], [4.977, 8.894, 7.793], [9.923, 4.025, 10.19], [7.997, 1.644, 9.164], [0.027, 4.559, 5.267], [6.074, 3.324, 2.949], [5.722, 4.08, 5.812], [2.459, 0.64, 1.596], [1.679, 8.869, 8.643], [9.658, 9.941, 5.148], [2.69, 3.943, 8.986], [10.01, 3.616, 7.614], [3.876, 8.834, 3.626], [0.305, 1.541, 2.605], [1.062, 8.836, 3.321]], "B": [[5.698, 0.666, 3.15], [9.71, 0.002, 7.744], [3.575, 4.074, 1.518], [1.382, 6.375, 9.981], [5.15, 7.035, 2.018], [3.119, 1.094, 9.161], [4.573, 8.21, 10.032], [7.663, 7.817, 7.387], [9.783, 7.095, 3.913], [7.72, 4.278, 1.233], [2.73, 8.177, 6.122], [2.974, 4.19, 6.059], [6.269, 6.004, 7.936], [9.493, 3.572, 2.682], [8.785, 8.113, 1.828]], "Mg": [[6.79, 9.886, 0.544], [2.787, 3.399, 3.734], [3.645, 6.404, 8.033], [7.01, 6.575, 10.267], [8.043, 2.12, 5.071], [10.22, 7.086, 6.519], [7.412, 5.913, 3.504], [6.371, 9.964, 5.691], [5.122, 2.224, 0.509]], "O": [[6.496, 4.368, 4.273], [6.244, 1.781, 3.743], [3.618, 8.222, 9.023], [0.078, 5.23, 7.019], [0.782, 6.954, 3.11], [4.047, 3.762, 5.31], [0.967, 3.489, 8.975], [4.398, 3.341, 2.386], [2.682, 4.855, 2.199], [8.649, 7.342, 2.97], [1.822, 4.173, 5.33], [6.69, 3.387, 1.269], [0.352, 0.14, 3.734], [5.689, 8.879, 9.566], [2.628, 9.391, 2.462], [2.393, 5.725, 9.379], [3.155, 4.589, 7.342], [8.891, 3.147, 8.92], [9.199, 2.366, 3.372], [6.279, 2.628, 6.579], [9.507, 3.129, 5.985], [10.069, 3.143, 1.399], [7.499, 6.66, 8.205], [6.232, 1.693, 9.267], [10.148, 8.265, 4.686], [9.369, 6.043, 4.773], [8.232, 4.952, 0.187], [5.993, 5.512, 6.721], [0.267, 4.317, 3.381], [1.128, 7.68, 9.846], [5.402, 6.034, 8.97], [0.789, 0.676, 1.046], [8.518, 0.642, 7.854], [2.552, 8.561, 4.811], [4.746, 7.381, 3.26], [8.404, 0.634, 0.262], [9.936, 8.832, 1.698], [4.458, 7.637, 0.937], [0.165, 0.04, 6.631], [3.688, 3.778, 0.212], [1.696, 7.975, 7.035], [0.536, 5.57, 0.528], [3.994, 7.89, 6.568], [5.039, 0.184, 7.1], [7.815, 8.201, 0.886], [6.503, 8.415, 6.962], [0.009, 9.707, 8.903], [3.465, 1.038, 0.21], [5.623, 0.561, 1.797], [2.085, 1.915, 2.766], [3.636, 2.23, 8.463], [5.157, 10.008, 4.009], [8.358, 4.478, 2.475], [2.456, 0.141, 8.545], [8.048, 0.179, 5.008], [6.176, 6.178, 1.816], [8.855, 8.243, 7.061]]}}, "structure_relaxed_by_dft": {"cubic_cell_side_angstrom": 10.293, "positions_angstrom": {"Al": [[5.294, 1.768, 7.743], [9.862, 9.977, 0.3], [1.045, 5.452, 2.247], [4.968, 8.894, 7.79], [9.914, 4.006, 10.173], [7.974, 1.635, 9.147], [0.032, 4.549, 5.257], [6.08, 3.324, 2.942], [5.732, 4.078, 5.807], [2.468, 0.637, 1.587], [1.669, 8.859, 8.64], [9.664, 9.959, 5.115], [2.687, 3.938, 8.967], [9.991, 3.605, 7.601], [3.878, 8.816, 3.624], [0.31, 1.554, 2.578], [1.065, 8.825, 3.31]], "B": [[5.69, 0.664, 3.157], [9.678, 10.281, 7.723], [3.58, 4.083, 1.51], [1.373, 6.365, 9.973], [5.141, 6.997, 2.02], [3.106, 1.096, 9.141], [4.553, 8.2, 10.029], [7.665, 7.814, 7.415], [9.767, 7.1, 3.917], [7.711, 4.264, 1.222], [2.726, 8.17, 6.114], [2.978, 4.198, 6.043], [6.269, 5.993, 7.939], [9.477, 3.565, 2.682], [8.762, 8.105, 1.828]], "Mg": [[6.774, 9.879, 0.55], [2.818, 3.389, 3.728], [3.628, 6.408, 8.024], [7.006, 6.549, 10.265], [8.031, 2.116, 5.055], [10.209, 7.076, 6.511], [7.412, 5.904, 3.514], [6.375, 9.964, 5.705], [5.114, 2.231, 0.513]], "O": [[6.511, 4.358, 4.273], [6.239, 1.782, 3.744], [3.596, 8.211, 9.014], [0.081, 5.219, 7.011], [0.78, 6.955, 3.107], [4.059, 3.775, 5.295], [0.963, 3.481, 8.96], [4.408, 3.344, 2.376], [2.688, 4.864, 2.199], [8.625, 7.342, 2.98], [1.828, 4.185, 5.307], [6.689, 3.362, 1.258], [0.368, 0.149, 3.708], [5.66, 8.893, 9.564], [2.635, 9.372, 2.451], [2.384, 5.718, 9.362], [3.16, 4.595, 7.331], [8.878, 3.127, 8.904], [9.186, 2.354, 3.37], [6.275, 2.621, 6.571], [9.493, 3.122, 5.972], [10.059, 3.121, 1.396], [7.498, 6.652, 8.228], [6.211, 1.692, 9.256], [10.133, 8.27, 4.691], [9.359, 6.042, 4.78], [8.228, 4.937, 0.177], [6.014, 5.497, 6.722], [0.26, 4.318, 3.375], [1.119, 7.673, 9.848], [5.385, 6.04, 8.965], [0.8, 0.665, 1.03], [8.476, 0.622, 7.839], [2.544, 8.547, 4.798], [4.737, 7.355, 3.264], [8.389, 0.633, 0.262], [9.917, 8.824, 1.697], [4.454, 7.597, 0.935], [0.156, 0.058, 6.612], [3.686, 3.782, 0.201], [1.692, 7.964, 7.029], [0.535, 5.549, 0.535], [3.996, 7.889, 6.556], [5.026, 0.192, 7.091], [7.788, 8.184, 0.886], [6.501, 8.403, 6.976], [0.001, 9.693, 8.888], [3.466, 1.041, 0.2], [5.6, 0.557, 1.8], [2.096, 1.922, 2.743], [3.622, 2.236, 8.437], [5.155, 9.987, 4.02], [8.34, 4.47, 2.469], [2.442, 0.139, 8.532], [8.04, 0.175, 4.991], [6.168, 6.132, 1.82], [8.865, 8.238, 7.105]]}}, "run_times": ["melt and quench on the learned potential PET-MAD-S 1.6 (with VASP's single points, to correct its pressure), 6 runs (98 atoms): 2,607 to 5,682 s each on 4 vCPUs (AMD EPYC, Intel Xeon).", "r²SCAN+rVV10 relaxation in VASP, 6 runs (98 atoms): 142 to 637 s each on 16 vCPUs (AMD EPYC, Intel Xeon).", "r²SCAN response to a field in VASP, 4 runs (98 atoms): 345 to 731 s each on 16 vCPUs (AMD EPYC, Intel Xeon).", "r²SCAN+rVV10 force constants in VASP, 4 runs (98 atoms): 357 to 409 s each on 16 vCPUs (AMD EPYC, Intel Xeon).", "r²SCAN+rVV10 elastic constants in VASP, 5 runs (98 atoms): 498 to 904 s each on 16 vCPUs (AMD EPYC, Intel Xeon).", "HSE06 levels in VASP, 4 runs (98 atoms): 83 to 136 s each on 16 vCPUs (AMD EPYC, Intel Xeon).", "r²SCAN optical spectrum in VASP, 4 runs (98 atoms): 215 to 431 s each on 16 vCPUs (AMD EPYC).", "r²SCAN+rVV10 elastic constants in VASP, with no result: 383 s on 16 vCPUs (AMD EPYC)."]}